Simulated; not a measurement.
{"formula": "TaCl3", "space_group": "C2/m", "property": "relaxed structure and ground state", "method": {"name": "r²SCAN0", "program": "dft", "in_general": "The crystal is relaxed with density functional theory in a plane-wave PAW code, using r²SCAN0, a hybrid of r²SCAN with a quarter of exact exchange, with spin. DFT starts from a learned potential's guess (PET-MAD or PET-OMat) where that lies near the starting structure, and from the starting structure too where the guess goes far. A few collinear magnetic orders are tried wherever a moment survives, and the relaxation keeps the starting symmetry unless such an order lowers it. All this is at 0 K, for perfectly ordered crystals, without zero-point energy, spin–orbit coupling, a Hubbard U or long-range dispersion forces. Here r²SCAN relaxes each crystal first and searches its magnetic orders. r²SCAN0 then relaxes it again on a coarser k-mesh, and its energy is corrected to the usual mesh by the change that r²SCAN shows between the two. In HSE06, where we tested it, that leaves an error of about 2 meV per atom in an insulator, and up to 20 in a metal. Where both functionals give a crystal no moments and a gap of over 0.15 eV, and r²SCAN shows that the coarser mesh displaces its structure, that is corrected in the same way.", "caveats": ["Here k is in the reciprocal axes of the conventional cell. r²SCAN0 is meant for wide gaps. In our tests, those that it put under 5 eV were 0.8 eV too wide on average.", "We have no measured structure of TaCl₃. This layered one is hypothetical, and may not be the solid that was measured."]}, "values": {"volume_Å3_per_atom": 24.38, "density_g_per_cm3": 4.89, "formation_energy_eV_per_atom": -1.492, "band_gap_eV": 2.31, "least_direct_gap_eV": 2.37, "magnetic_order": "none"}, "structure": {"cell": {"a": 6.193, "b": 9.841, "c": 6.646, "beta": 105.65}, "sites": [["Ta", "4g", 0, 0.1311, 0], ["Cl", "4i", 0.2458, 0, 0.2707], ["Cl", "8j", 0.2348, 0.3299, 0.2086]], "relaxed_in": "r²SCAN0", "starting_structure": "a calculated one from the Alexandria database", "before_relaxation": {"space_group": "C2/m", "cell": {"a": 6.27, "b": 9.908, "c": 7.111, "beta": 105.27}, "sites": [["Ta", "4g", 0, 0.1333, 0], ["Cl", "4i", 0.2424, 0, 0.2536], ["Cl", "8j", 0.2338, 0.3306, 0.1957]]}}, "notes_on_the_results": {"notes": ["Relaxed TaCl₃: space group C2/m, 8 atoms in the primitive cell, 24.38 Å³ per atom, 4.89 g/cm³", "Neighbours: Ta has 6 Cl (2 at 2.40, 2 at 2.45 and 2 at 2.60 Å) and 1 Ta at 2.58 Å [TaCl₆ octahedron, angles 80 to 115°]. Cl1 has 2 Ta at 2.40 Å (65° apart). Cl2 has 2 Ta at 2.45 and 2.60 Å (100° apart).", "The strongest bonds, judged by their lengths, form layers, and the shortest contact between those is Cl–Cl at 3.75 Å.", "DFT ends in this structure both from the starting structure and from a learned potential's guess. Those two relaxations were in r²SCAN, from whose result r²SCAN0 went on.", "Formation energy: −1.492 eV per atom, from bcc Ta (space group Im-3m) and Cl₂ molecules.", "Magnetism: no moments. No lower state with moments came from a search in r²SCAN, or from a start with high spins in r²SCAN0.", "r²SCAN had relaxed the crystal to 24.41 Å³ per atom.", "Band gap (r²SCAN0): 2.31 eV, indirect, from the zone-boundary point k = (0, 1, 0) to a point near k = (0.21, 0.96, 0.34). The least direct gap is 2.37 eV, at the zone-boundary point k = (0, 1, 0). On this structure r²SCAN's gap is 0.65 eV, and its least direct gap is 0.68 eV. Here k is in the reciprocal axes of the conventional cell. r²SCAN0 is meant for wide gaps. In our tests, those that it put under 5 eV were 0.8 eV too wide on average."]}, "run_times": {"this_calculation": ["The learned potential PET-MAD, first guess at the structure, which DFT may not use (8 atoms): 10 s on 4 vCPUs (AMD EPYC).", "r²SCAN single point, 8 runs (8 atoms): from 3 s (63 k-points, light settings) to 16 s (63 k-points, spin-polarised, light settings) on 4 vCPUs (AMD EPYC), summing to 75 s.", "r²SCAN relaxation, 2 runs (8 atoms): 5 s (192 k-points, 2 steps) and 10 s (100 k-points, 7 steps) on 16 vCPUs (AMD EPYC).", "r²SCAN relaxation, 2 runs (8 atoms, 48 k-points, 6 steps): 6 to 14 s each on 4 vCPUs (AMD EPYC).", "r²SCAN0 single point, 3 runs (8 atoms): from 10 s (45 k-points) to 21 s (84 k-points) on 16 vCPUs (AMD EPYC), summing to 50 s.", "r²SCAN0 single point, 2 runs (8 atoms, 45 k-points): 47 s and 2.0 min (spin-polarised) on 16 vCPUs (AMD EPYC).", "PBEsol+U single point (8 atoms, 18 k-points, spin-polarised): 4 s on 4 vCPUs (AMD EPYC).", "PBEsol+U search for the lowest filling of the orbitals (8 atoms, 18 k-points, spin-polarised, light settings): 67 s on 4 vCPUs (AMD EPYC).", "PBEsol+U single point (8 atoms, 18 k-points, spin-polarised): 5 s on 4 vCPUs (AMD EPYC).", "r²SCAN0 relaxation (8 atoms, 45 k-points, 5 steps): 21 s on 16 vCPUs (AMD EPYC).", "r²SCAN single point with band energies (8 atoms, 135 k-points, bands at 216 k-points): 6 s on 16 vCPUs (AMD EPYC).", "r²SCAN single point with band energies, 2 runs (8 atoms, 135 k-points): 7 s (bands at 32 k-points) and 8 s (bands at 43 k-points) on 4 vCPUs (AMD EPYC).", "r²SCAN0 single point with band energies (8 atoms, 84 k-points, bands at 3 k-points): 28 s on 16 vCPUs (AMD EPYC).", "Together these used 90 vCPU-minutes."]}}